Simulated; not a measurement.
{"formula": "Mg4NiO5", "space_group": "C2/m", "property": "quasiparticle band gap", "method": {"name": "G₀W₀ from r²SCAN, without phonons or spin–orbit coupling, but for the values that name the coupling", "program": "VASP 6.6.1", "known_error": "In our tests on 16 magnetic insulators of 3d metals, G₀W₀ from r²SCAN missed the measured gap, mostly an optical one, by 0.35 eV on average and by 1.1 at worst, and was usually too narrow."}, "notes": ["The d orbitals of Ni are filled as in the ground state, but neither r²SCAN nor G₀W₀ has a U.", "The least direct gap is taken within one spin.", "Excitations within a partly filled d shell can absorb light far below this gap.", "VASP gives the quasiparticle levels, in the ground state's magnetic order, and our own scripts extrapolate them in k-points and basis and interpolate them between k-points.", "Coordinates of k are in the reciprocal axes of the conventional cell.", "The remaining notes are on the crystal's structure and ground state.", "r²SCAN+U can choose the wrong magnetic order, or give one to a crystal that really has none."], "caution": "The crystal's structure or ground state is in some doubt; see the notes after the results.", "structure": {"cell": {"a": 9.839, "b": 2.972, "c": 7.266, "beta": 119.47}, "sites": [["Mg", "4i", 0.202, 0, 0.8004], ["Mg", "4i", 0.4017, 0, 0.6031], ["Ni", "2a", 0, 0, 0], ["O", "2c", 0, 0, 0.5], ["O", "4i", 0.2006, 0, 0.3014], ["O", "4i", 0.3985, 0, 0.1004]], "relaxed_in": "r²SCAN+U (U = 2.4 eV on Ni)", "starting_structure": "a calculated one from the Alexandria database"}, "values": {"band_gap_eV": 5.76, "gap_type": "indirect, but nearly direct", "valence_top_at": "zone-boundary point k = (0.5, 0.5, −0.5)", "conduction_bottom_at": "Γ", "least_direct_gap_eV": 5.82, "least_direct_gap_at": "near k = (0.67, 0, −0.44)", "numerical_error_eV": 0.13, "band_gap_with_spin_orbit_eV": 5.76, "band_gap_in_r²SCAN_eV": 3.08, "distance_between_the_two_spins'_valence_tops_eV": 0.18, "distance_between_the_two_spins'_conduction_bottoms_eV": 0.0, "quasiparticle_weight_at_valence_top": 0.7, "quasiparticle_weight_at_conduction_bottom": 0.7}, "ground_state": {"method": "r²SCAN+U", "program": "our DFT code", "energy_above_hull_meV_per_atom": 6, "band_gap_eV": 4.01, "magnetic_order": "ferromagnetic", "kind_of_order_is_decided_in_this_method": false}, "notes_on_the_results": {"notes": ["Both edges belong to the minority spin.", "The valence top of the minority spin lies 0.18 eV above the other spin's, and the two spins' conduction bottoms are level. So either spin may have the conduction bottom, whichever is named here. In r²SCAN+U the valence top belongs to the other spin.", "By their charge within the atoms' spheres, the states at the top are 88% Ni d, and those at the bottom 80% Ni d. In these runs r²SCAN's own gap is 3.08 eV, and these two states lie 3.21 eV apart in it. The electrons' permittivity ε∞, in the RPA on r²SCAN's orbitals, is 3.2 on the finest mesh. The quasiparticles' weights Z are 0.70 at the top and 0.70 at the bottom.", "Convergence: meshes of 9 and 24 k-points, with the screening and the empty bands cut off at 100 eV, put the two edge states 5.98 eV apart. Extrapolating the mesh changes that by 0.00 eV, and extrapolating the basis by −0.22 eV. These steps are numerical, and only their sum is G₀W₀'s gap. The basis's effect was found on a coarse mesh, with cutoffs of up to 400 eV, and carried to these states by a fit on their orbitals. The gap's numerical error is about ±0.13 eV, mostly from the basis.", "With spin–orbit coupling and the spins along c, the gap is 5.76 eV. The shifts are those of like states in self-consistent r²SCAN+U, at the edges' k-points and others near them in energy. That run has a U of 4 eV, starts from the collinear filling of the d orbitals, and tries no other.", "The remaining notes are on the crystal's structure and ground state.", "The magnetic order is undecided, since the lowest states are too close to rank with confidence.", "The gap depends on the order: in r²SCAN+U and on the same k-points, another state, with opposed spins and no net moment, has a gap that is 0.05 eV wider."]}, "run_times": {"this_property": ["Our DFT code, r²SCAN+U single point with band energies (10 atoms, 432 k-points, bands at 8 k-points, spin-polarised): 5 s on 16 vCPUs (AMD EPYC)."]}}